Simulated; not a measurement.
{"formula": "C12H10Eu2O16", "space_group": "P-1", "property": "Mössbauer parameters", "of": {"nucleus": "151Eu"}, "method": {"name": "r²SCAN+rVV10", "program": "dft", "known_error": "In our tests its isomer shifts missed 26 measured ones by 1.3 mm/s on average, of a range of 14."}, "notes": ["The parameters are for atoms at rest. Velocities are for the γ ray of 21.54 keV. The coupling is eQVzz, for the ground level's tabulated quadrupole moment Q of +903 mb (Stone, IAEA, INDC(NDS)-0833, 2021).", "The isomer shift is against EuF₃, from the density at the nucleus by a straight line that is fitted to the measured shifts of 26 sites. It spreads the shifts of Eu(II) about half as widely again as they are measured. For Eu(III) it has held only in oxides and a fluoride. Beside Cl and Br, r²SCAN left that ion partly divalent, and its shift 4 mm/s too low. We haven't compared this nucleus's calculated couplings with measured ones.", "Spin–orbit coupling is left out, which can move the gradients at and beside Eu. In our tests it moved some heavy elements' by next to nothing, and Bi's in Bi₂Se₃ by over half.", "The gradients are those of the magnetic state, whose order, uneven filling of the orbitals or slight distortion can give a site a gradient or an asymmetry that the structure's symmetry forbids.", "The line was fitted to shifts from −13.6 to +0.8 mm/s, so one outside that range may be further off.", "The remaining notes are on the crystal's structure and ground state.", "r²SCAN puts Eu's filled 4f levels too high, which narrows the gap of a compound of divalent Eu or closes it, and its volume can be 5% too small. It also binds trivalent Eu too weakly, by about 0.6 eV for each Eu atom beyond its usual error, in our test against measurement.", "Beside the open 4f shell of trivalent Ce, Eu or Yb, the gap in r²SCAN+rVV10 usually opens at the 4f levels, and was 4 to 8 times too narrow in our tests on five oxides.", "r²SCAN+rVV10 can choose the wrong magnetic order, or give one to a crystal that really has none."], "caution": "The crystal's structure or ground state is in some doubt; see the notes after the results.", "values": {"sites": {"Eu": {"isomer_shift_mm_per_s": 1.1, "quadrupole_coupling_mm_per_s": null}}}, "structure": {"cell": {"a": 5.974, "b": 8.687, "c": 8.996, "alpha": 110.21, "beta": 111.67, "gamma": 90.86}, "sites": [["Eu", "2i", 0.2034, 0.1428, 0.3124], ["H", "2i", 0.0185, 0.163, 0.6027], ["H", "2i", 0.1602, 0.7692, 0.5316], ["H", "2i", 0.2936, 0.8627, 0.9712], ["H", "2i", 0.2504, 0.5075, 0.1679], ["H", "2i", 0.3084, 0.7673, 0.7895], ["C", "2i", 0.1897, 0.2041, 0.9337], ["C", "2i", 0.3572, 0.3547, 0.9693], ["C", "2i", 0.363, 0.5045, 0.0962], ["C", "2i", 0.3838, 0.5324, 0.5081], ["C", "2i", 0.4965, 0.3495, 0.8724], ["C", "2i", 0.4817, 0.8105, 0.2545], ["O", "2i", 0.0158, 0.8229, 0.5069], ["O", "2i", 0.0494, 0.1223, 0.778], ["O", "2i", 0.1903, 0.1675, 0.0566], ["O", "2i", 0.2029, 0.819, 0.8456], ["O", "2i", 0.187, 0.4362, 0.4211], ["O", "2i", 0.4199, 0.9261, 0.1995], ["O", "2i", 0.417, 0.6822, 0.6099], ["O", "2i", 0.4883, 0.1826, 0.5981]], "relaxed_in": "r²SCAN+rVV10", "starting_structure": "a measured one from the Crystallography Open Database"}, "ground_state": {"method": "r²SCAN+rVV10", "program": "dft", "energy_above_hull_meV_per_atom": 90, "magnetic_order": "ferromagnetic", "kind_of_order_is_decided_in_this_method": false}, "notes_on_the_results": {"notes": ["At Eu the calculation gives a quadrupole coupling eQVzz of −8.02 mm/s, from Vzz = −6.38 at 58° to its shortest bond (to O) and η = 0.15, with Vzz in 10²¹ V/m².", "No quadrupole coupling is given as a value, since the f shell isn't half full, and this calculation can't be relied on for which of its orbitals are filled.", "No hyperfine field is given, since in our tests at Eu and Gd its contact part was 3 to 8 times the whole measured field.", "The remaining notes are on the crystal's structure and ground state.", "Its Eu has a moment of about 6 μB, which marks it as trivalent, or nearly so. The real trivalent ion has no moment in its ground state, since its orbital moment, which is left out here, cancels its spin. r²SCAN+rVV10 also puts its one empty majority-spin 4f level at or just above the Fermi level, which closes any real gap or makes it far too narrow.", "The magnetic order is undecided, since the lowest states are too close to rank with confidence.", "The gap depends on the order: in r²SCAN+rVV10 and on the same k-points, another state, with opposed spins and no net moment, has a gap that is 0.06 eV wider."]}, "run_times": {"this_property": ["r²SCAN+rVV10 single point with electric field gradients (40 atoms, 120 k-points, spin-polarised): 2.6 min on 16 vCPUs (AMD EPYC)."]}}